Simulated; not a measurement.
{"formula": "BiOsSe", "space_group": "P2_1/c", "property": "elastic stiffness", "method": {"name": "r²SCAN, from the stresses under strains of about 1% with the atoms relaxed, at 0 K", "program": "dft", "known_error": "In our tests of r²SCAN on semiconductors and insulators without moments, the bulk modulus was typically 6% from the measured one (167 crystals), and the shear modulus 4%, mostly too high (57)."}, "notes": ["The constants are the independent ones, in Voigt's notation, with x along a and y in the plane of a and b.", "The first three moduli are a polycrystal's, as Hill's means of Reuss's and Voigt's bounds, and they give the sound speeds and the Debye temperature. The hydrostatic bulk modulus is a single crystal's, in the limit of zero pressure. The minimum conductivity is Cahill's estimate of what vibrations alone would carry in the same solid fully disordered, at high temperature, and isn't the crystal's.", "An elastically stable crystal can still have unstable vibrations.", "The values leave out spin–orbit coupling."], "caution": "The crystal's structure or ground state is in some doubt; see the notes after the results.", "structure": {"cell": {"a": 6.573, "b": 6.451, "c": 6.587, "beta": 113.2}, "sites": [["Bi", "4e", 0.1444, 0.1379, 0.3771], ["Os", "4e", 0.2966, 0.513, 0.3029], ["Se", "4e", 0.353, 0.635, 0.6782]], "relaxed_in": "r²SCAN", "starting_structure": "a calculated one from the Materials Project"}, "values": {"bulk_modulus_GPa": 131, "shear_modulus_GPa": 83.1, "young_modulus_GPa": 206, "poisson_ratio": 0.24, "elastically_stable": true, "elastic_constants_GPa": {"C11": 232, "C12": 75.4, "C13": 72.8, "C22": 279, "C23": 63.1, "C33": 244, "C44": 76.6, "C55": 74.2, "C66": 96.1, "C15": 14.0, "C25": -17.9, "C35": -3.6, "C46": -22.7}, "density_g_per_cm3": 12.4, "hydrostatic_bulk_modulus_GPa": 130, "bulk_modulus_bounds_GPa": [130, 131], "shear_modulus_bounds_GPa": [80.5, 85.6], "universal_anisotropy_index": 0.32, "bulk_over_shear_modulus": 1.57, "young_moduli_along_x_y_z_GPa": [194, 241, 215], "linear_compressibilities_along_x_y_z_per_TPa": [2.71, 2.25, 2.71], "longitudinal_sound_speed_km_per_s": 4.42, "transverse_sound_speed_km_per_s": 2.59, "mean_sound_speed_km_per_s": 2.87, "debye_temperature_K": 308, "minimum_lattice_thermal_conductivity_W_per_m_K": 0.69}, "measured": ["Measured: density 12.54 g/cm³ (arsenopyrite type, 298 K, X-ray density)."], "ground_state": {"method": "r²SCAN", "program": "dft", "energy_above_hull_meV_per_atom": 205, "magnetic_order": "none"}, "notes_on_the_results": {"notes": ["The remaining notes are on the crystal's structure and ground state.", "Spin–orbit coupling narrows the gap in r²SCAN little, if at all. In our tests on such compounds of Pb, Bi or Po, that gap was typically 20 to 30% narrower than HSE06's, which may itself be too wide."]}, "run_times": {"this_property": ["r²SCAN relaxation in a fixed cell for the elastic constants, 8 runs (12 atoms, 192 k-points): from 20 s (5 steps) to 94 s (6 steps) on 16 vCPUs, summing to 8.2 min."]}}